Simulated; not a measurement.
{"formula": "NaAgBiCl5", "space_group": "C2/c", "property": "electric field gradients and quadrupole couplings", "method": {"name": "r²SCAN+rVV10", "program": "dft", "known_error": "In our tests on 74 crystals, 83 quadrupole couplings of various elements lay typically 10% from the measured ones, and within 25% four times in five, though small ones can be far off."}, "notes": ["The gradients are for atoms at rest. Vzz is the tensor's principal value of largest size. A coupling is the size of eQVzz/h, for the isotope's tabulated quadrupole moment Q (Stone, IAEA, INDC(NDS)-0833, 2021, and for Bi arXiv:2503.19488). A site's number counts its element's sites in the structure's order. The gradients are calculated with harder PAW data than usual, which can change the gradients at elements other than Bi by about a tenth.", "Spin–orbit coupling is left out, which can move the gradients at and beside Bi. In our tests it moved some heavy elements' by next to nothing, and Bi's in Bi₂Se₃ by over half.", "The remaining notes are on the crystal's structure and ground state.", "r²SCAN+rVV10 puts Cu's and Ag's filled d levels too high, so such a compound's gap is typically 1 to 2 eV too narrow, and can close.", "With spin–orbit coupling a gap in r²SCAN+rVV10 is usually too narrow, so it needn't be nearer the real one than the gap without."], "caution": "Some of these results are doubtful; see the notes after them.", "values": {"sites": {"Na": {"Vzz_1e21_V_per_m2": -0.84, "asymmetry": 0.97, "isotope": "23Na", "quadrupole_coupling_size_MHz": 2.12, "highest_NQR_line_MHz": 1.22}, "Ag": {"Vzz_1e21_V_per_m2": 3.35, "asymmetry": 0.22}, "Bi": {"Vzz_1e21_V_per_m2": -11.0, "asymmetry": 0.87, "Vzz_axis": "towards a neighbouring Cl", "isotope": "209Bi", "quadrupole_coupling_size_MHz": 112, "highest_NQR_line_MHz": 17.4}, "Cl1": {"Vzz_1e21_V_per_m2": 9.78, "asymmetry": 0.78, "isotope": "35Cl", "quadrupole_coupling_size_MHz": 19.3, "highest_NQR_line_MHz": 10.6}, "Cl2": {"Vzz_1e21_V_per_m2": 9.86, "asymmetry": 0.5, "isotope": "35Cl", "quadrupole_coupling_size_MHz": 19.5, "highest_NQR_line_MHz": 10.1}, "Cl3": {"Vzz_1e21_V_per_m2": 8.36, "asymmetry": 0.98, "isotope": "35Cl", "quadrupole_coupling_size_MHz": 16.5, "highest_NQR_line_MHz": 9.48}}}, "structure": {"cell": {"a": 7.423, "b": 12.862, "c": 9.554, "beta": 105.52}, "sites": [["Na", "4e", 0, 0.4445, 0.25], ["Ag", "4e", 0, 0.7129, 0.25], ["Bi", "4a", 0, 0, 0], ["Cl", "4e", 0, 0.1015, 0.25], ["Cl", "8f", 0.1595, 0.4069, 0.9674], ["Cl", "8f", 0.193, 0.1656, 0.6356]], "relaxed_in": "r²SCAN+rVV10", "starting_structure": "a calculated one from the Alexandria database"}, "ground_state": {"method": "r²SCAN+rVV10", "program": "dft", "energy_above_hull_meV_per_atom": 54, "magnetic_order": "none"}, "notes_on_the_results": {"notes": ["By Löwdin's projections, Bi's p orbital along the axis of Vzz holds 0.62 electrons, and the two across it 0.60 each on average. These counts move charge from anions to cations, so they compare only between sites with like neighbours, and to about 0.03 electron. In our tests an imbalance of under 0.2 electron followed the gradient poorly.", "Where the asymmetry is near 1, Vzz's sign and axis say little."]}, "run_times": {"this_property": ["r²SCAN+rVV10 single point with electric field gradients (16 atoms, 100 k-points, 800 eV cutoff): 18 s on 16 vCPUs (AMD EPYC).", "r²SCAN+rVV10 single point (16 atoms, 100 k-points): 24 s on 16 vCPUs (Intel Xeon).", "Together these used 11 vCPU-minutes."]}}